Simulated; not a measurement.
{"material": "amorphous SiO₂/largely crystalline HfO₂ with an oxide layer of 50% Ac and 50% P", "family": "dipole layers between amorphous silica and largely crystalline hafnia", "design": {"dopant": "P", "codopant": "Ac", "share": 50}, "added_cations_1e14_per_cm2": {"Ac": 3.63, "P": 3.63}, "method": "Learned potentials made this structure. NEP89 quenched the two films, and PET-MAD relaxed them, and then, with every mass set to 25 u, melted the middle of the stack at 5000 K, held it at 3200 K for 4.5 ps, cooled it to 1400 K in 9 ps and then to 100 K, and relaxed it. r²SCAN at 500 eV (PAW, Γ point, dipole correction) then relaxed it for up to 12 steps, towards 0.12 eV/Å. Atoms tagged 0 stayed where the potentials put them, and those tagged 2 moved as one body. The undoped stacks' and crystalline oxides' values were calculated beforehand in the DFT code, with the same PAW files. A threshold shift is the vacuum step of a blank, which is the same stack with a layer of HfO₂, less this stack's. In trials with P alone, no chain of bonds joined the silica to the hafnia in 3 of 16 cells. The shift of such a cell is that of two separate faces with the oxide between them, and not of a bonded gate stack.", "check_against_measurements": "This method missed its check: for six elements, differences between mean shifts were 0.32 V off, where 0.25 was allowed and predicting no change gives 0.44. That supports a large change's direction, and not its size. The other quantities are unchecked. No measured shift was compared for Ac. No measured shift was compared for P.", "limits": "There is no silicon channel, gate metal or fixed charge, and the layer was put at the interface by hand. The potentials have no explicit long-range electrostatics. PET-MAD's energies favour large dipoles more than r²SCAN's do, so it probably exaggerates differences between layers. The slab's free faces can set its gap. The melt's height is fixed by an assumed volume for each oxide, which the added thickness mostly repeats.", "note": "This is one small glass. Its step scatters from glass to glass by 0.6 to 1.2 V, depending on the layer, so only the mean of many is a prediction. A state's shares are as the DFT code divides it among the atoms, and another division would give other shares.", "zero_of_the_shifts": "The blank only adds HfO₂ to HfO₂, which should shift nothing, yet its vacuum step lies 0.26 ± 0.05 V from that of the stack with no layer, for an unknown cause. So the zero of these shifts is unsure by about that much, and those from the blank were mostly more negative than the measured ones.", "threshold_shift_of_all_cells_V": {"mean": -0.328, "standard_error": 0.091, "cells": 127, "mean_from_the_stack_with_no_layer": -0.067}, "r2SCAN": {"vacuum_step_hafnia_less_silica_eV": -1.048, "slab_gap_eV": 3.964, "highest_filled_state_shares": {"O": 0.95, "Si": 0.0, "Hf": 0.03, "Ac": 0.03, "P": 0.0}, "lowest_empty_state_shares": {"O": 0.41, "Si": 0.0, "Hf": 0.58, "Ac": 0.0, "P": 0.0}, "threshold_shift_V": 0.022, "largest_force_left_eV_per_angstrom": 0.487, "dopants": {"Ac": {"effective_coordination_number": 4.7, "oxygen_bond_angstrom": 2.496, "share_of_its_oxygens_on_Si": 0.26, "share_of_its_oxygens_on_Hf": 0.53}, "P": {"effective_coordination_number": 3.91, "oxygen_bond_angstrom": 1.54, "share_of_its_oxygens_on_Si": 0.38, "share_of_its_oxygens_on_Hf": 0.31}}, "Si_O_Si_bridges": 43, "oxygens_on_one_Si": 10, "O_O_bonds": 0}, "structure_from_the_learned_potentials": {"cell_angstrom": [10.5, 10.5, 30.0], "elements": "O Si O Si O O O O O O Si O Si O O O O Si O Si O O O Si O O Si O O O O Si Si Si O O Si O Si O O O O O O O Si Si Si O Si O Si Si O Si O O O O Si O Si Si O O O O O O Si O O Hf O O O O O O O Hf O O Hf O O Hf Hf Hf Hf O O O O O Hf O O O O O Hf O Hf Hf Hf O Hf O Hf Hf O O O Hf O Hf Hf O O O O Hf O O O O O O Hf O O Hf O O Hf O O Hf Hf O O O O O O O O Ac O O Ac O O O O O P P O O Ac P Ac P O O", "tags": "100011000101101101011011100110011111000111001110001001111000010000000100112112122211122211122211212112212121122112112112212212222112221121122211111111111111111111111111", "positions_angstrom": [[1.298, 3.532, 9.989], [8.499, 0.38, 6.408], [6.005, 5.307, 8.0], [9.253, 5.872, 6.943], [2.538, 7.079, 15.894], [7.278, 3.608, 9.269], [2.183, 1.842, 8.189], [8.112, 10.235, 7.851], [0.698, 2.908, 6.268], [6.36, 8.95, 9.325], [9.8, 2.844, 7.115], [9.259, 4.912, 10.245], [1.001, 2.067, 9.305], [5.594, 0.103, 7.382], [2.846, 3.407, 12.125], [8.213, 9.858, 10.964], [1.512, 9.627, 7.857], [7.231, 8.613, 10.642], [10.091, 1.973, 8.452], [9.17, 6.495, 9.79], [5.012, 4.062, 10.332], [7.318, 10.379, 5.396], [6.628, 0.966, 9.783], [3.73, 2.993, 13.415], [7.04, 1.215, 12.535], [7.854, 5.862, 6.111], [1.434, 7.113, 6.094], [1.563, 8.134, 12.188], [2.878, 8.354, 9.842], [1.994, 0.681, 5.828], [9.397, 4.352, 7.482], [0.47, 6.896, 11.979], [0.433, 1.352, 12.125], [1.42, 3.924, 11.571], [0.303, 2.99, 12.33], [5.131, 3.776, 13.105], [5.011, 2.874, 6.193], [5.503, 6.865, 5.893], [4.252, 7.87, 5.901], [7.887, 7.163, 10.504], [3.973, 7.527, 12.258], [0.895, 1.035, 10.578], [9.069, 6.907, 8.206], [4.816, 9.271, 5.185], [10.458, 7.179, 10.46], [1.292, 5.484, 11.898], [5.768, 4.393, 11.766], [2.5, 8.381, 8.249], [2.096, 2.129, 6.584], [8.59, 2.023, 6.386], [2.934, 8.494, 11.438], [5.71, 4.23, 5.612], [5.738, 3.947, 8.876], [8.252, 3.66, 10.511], [7.34, 4.02, 11.829], [7.643, 0.915, 11.102], [8.764, 2.136, 10.79], [1.685, 7.072, 7.713], [0.053, 6.23, 5.975], [9.991, 10.393, 6.102], [1.025, 9.971, 6.327], [2.997, 9.857, 14.431], [6.66, 10.376, 8.563], [6.28, 5.552, 6.399], [3.852, 8.416, 7.367], [5.303, 1.534, 5.311], [3.381, 3.003, 6.159], [5.571, 2.79, 7.738], [1.128, 8.597, 5.499], [9.767, 0.639, 12.912], [5.718, 0.02, 5.758], [2.946, 6.941, 5.408], [2.689, 3.127, 18.912], [9.752, 6.85, 20.768], [6.346, 9.275, 22.995], [9.612, 3.048, 19.65], [1.058, 5.427, 21.18], [6.344, 4.028, 22.997], [8.094, 0.611, 21.131], [8.097, 3.702, 24.808], [8.096, 8.954, 24.808], [4.594, 5.143, 23.29], [0.561, 9.161, 17.339], [1.183, 0.119, 21.086], [9.99, 1.35, 20.704], [9.845, 9.277, 22.992], [1.103, 1.26, 24.755], [8.095, 10.391, 23.282], [4.417, 4.34, 19.244], [2.898, 1.538, 20.557], [8.163, 4.394, 19.25], [9.848, 1.302, 22.801], [4.597, 1.26, 24.754], [2.842, 4.03, 22.997], [4.424, 5.016, 17.392], [9.848, 5.629, 19.193], [4.596, 10.39, 23.283], [4.521, 0.174, 21.168], [1.093, 3.7, 24.815], [10.009, 6.168, 16.169], [2.845, 8.141, 18.858], [6.345, 6.553, 22.806], [2.845, 7.806, 24.387], [8.126, 5.254, 21.16], [2.844, 2.553, 24.382], [9.403, 10.395, 17.146], [9.846, 2.556, 24.383], [2.72, 5.624, 19.184], [0.98, 4.226, 19.554], [1.091, 8.953, 24.809], [1.095, 5.141, 23.29], [2.907, 6.974, 20.679], [2.527, 0.55, 18.831], [2.848, 1.306, 22.795], [8.599, 8.944, 16.059], [1.348, 9.463, 19.158], [4.591, 3.7, 24.811], [6.323, 6.784, 20.736], [3.681, 6.89, 17.398], [9.848, 4.025, 22.996], [8.088, 1.263, 24.752], [6.348, 5.396, 19.222], [1.101, 6.513, 24.759], [1.094, 10.393, 23.282], [0.928, 7.972, 20.56], [2.85, 6.556, 22.803], [2.844, 9.281, 23.0], [9.845, 6.552, 22.805], [8.097, 6.512, 24.761], [5.432, 7.699, 17.095], [6.155, 1.152, 20.651], [6.343, 1.303, 22.796], [4.596, 8.95, 24.808], [6.346, 7.804, 24.387], [5.205, 2.042, 17.135], [9.981, 0.165, 19.079], [9.846, 7.808, 24.384], [4.486, 5.351, 21.093], [4.708, 7.855, 20.687], [6.343, 2.555, 24.38], [8.097, 5.142, 23.288], [4.595, 6.51, 24.765], [10.386, 1.067, 15.984], [4.728, 2.601, 20.398], [3.394, 10.002, 11.878], [8.037, 7.784, 20.394], [10.039, 7.02, 13.241], [0.513, 4.06, 17.318], [9.687, 3.86, 15.167], [2.282, 2.095, 16.709], [1.204, 2.663, 20.877], [7.647, 1.25, 16.87], [8.439, 1.943, 14.321], [6.231, 8.464, 11.953], [6.243, 0.34, 18.755], [5.787, 7.174, 14.052], [3.067, 3.18, 14.828], [4.15, 1.365, 13.298], [3.091, 0.236, 13.234], [9.855, 4.674, 16.441], [6.949, 2.633, 18.924], [1.745, 0.957, 13.049], [0.744, 8.14, 15.073], [6.451, 1.561, 17.824], [7.265, 7.032, 16.093], [5.464, 7.297, 12.611], [5.764, 6.019, 11.812], [8.454, 4.572, 17.204]]}, "structure_after_r2SCAN": {"cell_angstrom": [10.5, 10.5, 30.0], "elements": "O Si O Si O O O O O O Si O Si O O O O Si O Si O O O Si O O Si O O O O Si Si Si O O Si O Si O O O O O O O Si Si Si O Si O Si Si O Si O O O O Si O Si Si O O O O O O Si O O Hf O O O O O O O Hf O O Hf O O Hf Hf Hf Hf O O O O O Hf O O O O O Hf O Hf Hf Hf O Hf O Hf Hf O O O Hf O Hf Hf O O O O Hf O O O O O O Hf O O Hf O O Hf O O Hf Hf O O O O O O O O Ac O O Ac O O O O O P P O O Ac P Ac P O O", "tags": "100011000101101101011011100110011111000111001110001001111000010000000100112112122211122211122211212112212121122112112112212212222112221121122211111111111111111111111111", "positions_angstrom": [[1.163, 3.611, 9.91], [8.499, 0.38, 6.408], [6.005, 5.307, 8.0], [9.253, 5.872, 6.943], [1.501, 7.76, 15.646], [7.283, 3.635, 9.258], [2.183, 1.842, 8.189], [8.112, 10.235, 7.851], [0.698, 2.908, 6.268], [6.36, 8.983, 9.364], [9.8, 2.844, 7.115], [9.25, 4.983, 10.25], [0.993, 2.094, 9.313], [5.594, 0.103, 7.382], [2.871, 3.467, 11.812], [8.236, 9.954, 10.939], [1.512, 9.627, 7.857], [7.271, 8.686, 10.674], [10.091, 1.973, 8.452], [9.215, 6.561, 9.793], [5.012, 4.12, 10.3], [7.318, 10.379, 5.396], [6.655, 1.029, 9.702], [3.642, 3.179, 13.208], [6.886, 1.293, 12.403], [7.854, 5.862, 6.111], [1.434, 7.113, 6.094], [1.542, 8.283, 12.106], [2.891, 8.396, 9.808], [1.994, 0.681, 5.828], [9.397, 4.352, 7.482], [0.5, 7.011, 11.902], [0.468, 1.394, 12.193], [1.386, 4.008, 11.487], [0.364, 3.048, 12.365], [5.064, 3.977, 13.046], [5.011, 2.874, 6.193], [5.503, 6.865, 5.893], [4.252, 7.87, 5.901], [7.962, 7.261, 10.516], [3.968, 7.68, 12.162], [0.908, 1.111, 10.617], [9.069, 6.907, 8.206], [4.816, 9.271, 5.185], [10.564, 7.22, 10.334], [1.27, 5.559, 11.869], [5.742, 4.538, 11.715], [2.5, 8.381, 8.249], [2.096, 2.129, 6.584], [8.59, 2.023, 6.386], [2.922, 8.658, 11.391], [5.71, 4.23, 5.612], [5.738, 3.947, 8.876], [8.239, 3.748, 10.503], [7.316, 4.147, 11.81], [7.617, 0.991, 11.05], [8.743, 2.239, 10.838], [1.685, 7.072, 7.713], [0.053, 6.23, 5.975], [9.991, 10.393, 6.102], [1.025, 9.971, 6.327], [3.424, 9.88, 14.247], [6.66, 10.376, 8.563], [6.28, 5.552, 6.399], [3.852, 8.416, 7.367], [5.303, 1.534, 5.311], [3.381, 3.003, 6.159], [5.571, 2.79, 7.738], [1.128, 8.597, 5.499], [9.741, 0.736, 12.938], [5.718, 0.02, 5.758], [2.946, 6.941, 5.408], [1.814, 3.976, 18.897], [8.856, 7.73, 20.505], [5.432, 10.175, 22.744], [8.683, 3.894, 19.441], [0.119, 6.304, 20.945], [5.43, 4.928, 22.745], [7.191, 1.44, 20.908], [7.183, 4.602, 24.556], [7.182, 9.853, 24.556], [3.68, 6.042, 23.038], [-0.27, 9.911, 17.121], [0.305, 0.986, 20.854], [9.084, 2.173, 20.453], [8.931, 10.176, 22.74], [0.189, 2.16, 24.503], [7.181, 11.291, 23.03], [3.556, 5.158, 19.077], [1.979, 2.399, 20.335], [7.264, 5.22, 18.998], [8.934, 2.202, 22.549], [3.683, 2.16, 24.503], [1.929, 4.929, 22.746], [3.199, 5.492, 17.134], [8.931, 6.484, 18.966], [3.683, 11.29, 23.031], [3.613, 1.03, 20.913], [0.18, 4.6, 24.563], [9.086, 7.004, 15.937], [1.952, 8.932, 18.602], [5.432, 7.452, 22.554], [1.931, 8.706, 24.135], [7.181, 6.127, 20.906], [1.931, 3.453, 24.13], [8.68, 11.22, 16.911], [8.932, 3.456, 24.131], [1.834, 6.455, 19.007], [0.057, 5.057, 19.366], [0.177, 9.853, 24.557], [0.181, 6.04, 23.038], [2.005, 7.87, 20.428], [1.667, 1.422, 18.589], [1.934, 2.206, 22.543], [7.839, 9.835, 15.785], [0.519, 10.308, 18.884], [3.677, 4.6, 24.559], [5.409, 7.631, 20.463], [2.61, 7.51, 17.141], [8.935, 4.925, 22.744], [7.174, 2.163, 24.5], [5.437, 6.254, 18.888], [0.188, 7.412, 24.507], [0.18, 11.292, 23.03], [0.027, 8.844, 20.319], [1.936, 7.456, 22.551], [1.93, 10.18, 22.748], [8.931, 7.452, 22.553], [7.183, 7.412, 24.509], [4.375, 8.248, 16.93], [5.262, 1.961, 20.376], [5.43, 2.202, 22.544], [3.683, 9.85, 24.556], [5.432, 8.704, 24.135], [4.434, 2.753, 16.858], [9.108, 0.949, 18.874], [8.932, 8.708, 24.132], [3.637, 6.232, 20.872], [3.815, 8.726, 20.469], [5.43, 3.455, 24.128], [7.183, 6.042, 23.036], [3.682, 7.409, 24.513], [9.76, 1.876, 15.818], [3.88, 3.446, 20.191], [3.387, 10.192, 11.698], [7.127, 8.621, 20.046], [9.874, 7.204, 12.975], [-0.292, 4.976, 17.154], [8.987, 4.659, 14.978], [1.823, 3.202, 16.536], [0.242, 3.504, 20.69], [6.927, 2.091, 16.664], [8.246, 2.508, 13.986], [6.294, 8.554, 11.997], [5.476, 1.122, 18.502], [5.648, 7.199, 13.997], [2.763, 3.545, 14.444], [4.12, 1.595, 13.147], [3.216, 0.332, 13.151], [9.04, 5.503, 16.23], [6.065, 3.454, 18.682], [1.744, 0.883, 13.121], [-0.235, 8.89, 14.698], [5.692, 2.341, 17.562], [6.466, 7.886, 16.241], [5.425, 7.4, 12.55], [5.74, 6.158, 11.69], [7.636, 5.352, 16.981]]}, "run_times": ["melt and quench of 2 cells with the learned potential PET-MAD, 64 runs (168 atoms): 2,144 to 7,727 s each on 4 vCPUs (AMD EPYC, Intel Xeon).", "r²SCAN relaxation, 127 runs (168 atoms): 392 to 2,006 s each on 16 vCPUs (AMD EPYC, Intel Xeon).", "HSE06 single point, 4 runs (168 atoms): 931 to 1,715 s each on 16 vCPUs (AMD EPYC, Intel Xeon)."]}